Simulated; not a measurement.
{"formula": "Cs2Hg2MnCl4", "space_group": "I4/mmm", "property": "relaxed structure and formation energy", "method": {"name": "r²SCAN+rVV10", "program": "our DFT code"}, "notes": ["A learned potential took the relaxation's first steps, and DFT finished it. No distortion of lower symmetry was looked for, except any that an order of spins or orbitals brings, so the crystal may be unstable against one.", "The values with spin–orbit coupling rest on a further run, with no atom moved and the spins started along c. All the others leave it out. In our tests on six compounds, our DFT code and VASP differed by 0.01 eV per atom on average in the coupling's effect on the formation energy.", "The hull is built from a list of measured and predicted phases of these elements, in the same method. Most of those were relaxed by a learned potential and then loosely by DFT, which in a few left the potential's cell as it was.", "In our tests the cohesive energies of 22 transition metals missed by 0.4 eV per atom on average, and a compound carries its elements' errors in proportion.", "Our list of phases has no other structure of this formula, so none was compared.", "Its gap is called direct or indirect in the zone of the magnetic cell, which is twice as large as the crystal's primitive cell and folds its bands.", "Without a U, the gap in r²SCAN+rVV10 of a compound with moments on an open d shell can be several times too narrow.", "With spin–orbit coupling a gap in r²SCAN+rVV10 is usually too narrow, so it needn't be nearer the real one than the gap without.", "r²SCAN+rVV10 can choose the wrong magnetic order, or give one to a crystal that really has none."], "values": {"formation_energy_eV_per_atom": -1.562, "energy_above_hull_meV_per_atom": 86, "cohesive_energy_eV_per_atom": 2.87, "band_gap_eV": 1.47, "gap_is_direct": false, "least_direct_gap_eV": 1.68, "density_g_per_cm3": 5.34, "volume_Å3_per_atom": 29.84, "magnetic_order": "antiferromagnetic", "kind_of_order_is_decided_in_this_method": true, "net_moment_μB_per_formula_unit": 0.0, "formation_energy_with_spin_orbit_eV_per_atom": -1.547, "band_gap_with_spin_orbit_eV": 1.37, "dimensions_of_bonding": 3, "is_polar": false, "nearest_neighbours_Å": {"Mn–Cl": 2.46, "Hg–Mn": 2.88, "Cs–Cl": 3.54}, "neighbours": {"Cs": "8 Cl at 3.54 Å [distorted CsCl₈ cube]", "Hg": "1 Mn at 2.88 Å and 1 Hg at 3.05 Å (Mn–Hg–Hg 180°)", "Mn": "4 Cl at 2.46 Å and 2 Hg at 2.88 Å [MnCl₄ square]", "Cl": "1 Mn at 2.46 Å and 4 Cs at 3.54 Å"}, "shortest_distances_of_other_pairs_Å": {"Cs–Hg": 3.96}, "lowest_mixture_of_other_formulas": [{"formula": "Cs2MnCl4", "space_group": "I4/mmm", "share_of_atoms": 0.778, "formation_energy_eV_per_atom": -2.12, "structure_is_from": "the Materials Project"}, {"formula": "Hg", "share_of_atoms": 0.222}], "energy_above_that_mixture_meV_per_atom": 86}, "structure": {"cell": {"a": 7.805, "c": 8.816}, "sites": [["Cs", "4d", 0, 0.5, 0.25], ["Hg", "4e", 0, 0, 0.327], ["Mn", "2a", 0, 0, 0], ["Cl", "8h", 0.2226, 0.2226, 0]], "relaxed_in": "r²SCAN+rVV10", "before_relaxation": {"source": "a calculated one from the Alexandria database", "space_group": "I4/mmm", "cell": {"a": 8.096, "c": 9.079}, "sites": [["Cs", "4d", 0, 0.5, 0.25], ["Hg", "4e", 0, 0, 0.3272], ["Mn", "2a", 0, 0, 0], ["Cl", "8h", 0.215, 0.215, 0]]}}, "notes_on_the_results": {"notes": ["The formation energy is relative to bcc Cs, solid Hg, antiferromagnetic δ-Mn (lower in r²SCAN+rVV10 than its usual form) and Cl₂ molecules."], "on_the_method": {"known_error": "On compounds with a large volume per atom in our tests, it missed measured formation enthalpies by 0.06 eV per atom and volumes by 1.7% on average. Its competing phases and elements may have used any of our builds. Put on one zero, their energies agreed within 0.13 meV per atom in nine of ten, but about one magnetic run in fifty ended in another state."}}, "run_times": {"relaxation_and_ground_state": ["The learned potential PET-OMat, first guess at the structure, which DFT may not use (9 atoms): 9 s on 4 vCPUs (AMD EPYC).", "Our DFT code, r²SCAN+rVV10 single point, 6 runs (spin-polarised): from 6 s (9 atoms, 32 k-points, light settings) to 29 s (9 atoms, 192 k-points) on 4 vCPUs, summing to 81 s.", "Our DFT code, r²SCAN+rVV10 single point (18 atoms, 96 k-points, spin-polarised): 8 s on 16 vCPUs (AMD EPYC).", "Our DFT code, r²SCAN+rVV10 relaxation (9 atoms, 32 k-points, spin-polarised, 6 steps): 29 s on 4 vCPUs (Intel Xeon).", "Our DFT code, r²SCAN+rVV10 single point with band energies, 3 runs (18 atoms, spin-polarised): from 12 s (96 k-points, bands at 12 k-points) to 28 s (96 k-points, bands at 30 k-points) on 16 vCPUs, summing to 54 s.", "Our DFT code, r²SCAN+rVV10+SOC single point with band energies, 2 runs (18 atoms, 3×3×3 k-mesh): 19 s (with a search for the band edges over many further k-points) and 34 s (bands at 10 k-points) on 16 vCPUs.", "Together these used 39 vCPU-minutes."]}}